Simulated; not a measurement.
{"step": "Hf(NH2)(Cp)* → Hf(NH2)* + (Cp)*", "abbreviations": {"Cp": "cyclopentadienyl, C5H5"}, "face": "HfN(100)", "about": "Part of a network of reactions for the thermal atomic layer deposition of HfN on itself. The slab was cut from the crystal at rev-vdW-DF2's lattice (a = 4.529 Å), and is 6.9 Å thick, with its lowest 50% of atoms held and Hf and N outermost. In rev-vdW-DF2 it had the lowest surface energy of 6 endings with the film's own formula, of 6 low-index faces that aren't polar, each in its smallest cell. In rev-vdW-DF2's tests of this slab with Cl, CO and an adatom, a finer k-mesh than the energies' moved an energy of adsorption by up to 0.02 eV (1.1%), a wider cell (where the site was the same) by 0.01 eV (0.6%), and more held layers by 0.07 eV (3.0%), where the percentages are of those energies' mean size. Its low work function can bring the program's warning of density in the vacuum, but 7.5 Å more vacuum moved the energies of NH₃, NH₂ and Br by at most 0.001 eV (0.1% of their binding). Vibrations are taken on a rigid slab, so by the reduced mass the stretch of a bond to one of its N, other than H's, can be a quarter or more too low.", "method": "Plane-wave PAW DFT in our DFT code. rev-vdW-DF2 made the structures and vibrations, from starts that learned potentials proposed, and r²SCAN+rVV10, optB88-vdW and RPBE are single points on those structures. optB88-vdW is close kin to rev-vdW-DF2, so their agreement shows little, and RPBE has no dispersion, so it binds large fragments too weakly. A star marks what is adsorbed. Each fragment is alone in its cell on a clean face, where a film that grows is crowded and rough. Energies are electronic, with no zero-point energy unless they say so. The slab is Hf40N40, with its lowest 40 atoms held, in a cell of 1.03 nm² by 25 Å, with a dipole correction. Its k-mesh is 2×2 shifted for structures and 3×3 for energies, which are extrapolated from a Gaussian smearing of 0.2 eV. Each energy had a search for lower electronic states. rev-vdW-DF2's also tested for a magnet, and the other methods have spin only where it found one. Wavenumbers are with the slab held still, so by the reduced mass the stretch of a bond to one of its atoms is too low, by up to about half where that atom is much the lighter. Reactants and products are each at their lowest found, and apart, from runs that aren't among those timed here. Atoms count as bonded within 1.22 times the sum of their covalent radii plus 0.1 Å, and hollows of different stacking aren't told apart.", "search": "The learned potential PET-MAD began 64 scans, and refined the lowest, which it also tried at 24 other places. Another learned potential climbed from 32 copies of the lowest tops. DFT tried 2 of the lowest paths, and a lower one may exist. Moves between sites and conformers are taken to be faster than the step. One calculator jumped between all these structures, which is the likely cause of any warning on its trajectory's energy.", "known_errors": ["Against 15 barriers of small molecules on Ru, Rh, Ir and NiAl, derived from measurements (three are those of functionals that match molecular beams, one of them RPBE), the mean absolute error was 0.41 eV (46% of the mean size) in rev-vdW-DF2, 0.50 (55%) in r²SCAN+rVV10, 0.35 (39%) in optB88-vdW and 0.16 (18%) in RPBE. On average rev-vdW-DF2 put the 7 from the gas 0.56 eV (77%) too low, the 5 splittings on the surface 0.29 eV (31%) too low and the 3 recombinations 0.28 eV (22%) too high. In rev-vdW-DF2, 29 differences between them of over 0.2 eV (0.87 on average) were 58% off, and 86% had the right sign. So rev-vdW-DF2 missed our pass mark (0.2 eV and 25%, with differences under 50% off and 85% right in sign). RPBE met it. Trends between faces are barely tested. No measured case had a halogen, a precursor or a large ligand, or was on Mo or a silicide.", "In all 26 whole reactions that were checked against tabulated enthalpies (of metal halides, carbonyls and RuO₄), all four methods put the way from the gaseous precursor to the film too far uphill, by a mean 1.6 to 1.9 eV a molecule (47% to 57% of the mean size). Their spread doesn't show this error, and how it's shared among the steps is unknown.", "A random 162 steps were searched again on PET-MAD alone, about three times as hard and from another seed. In rev-vdW-DF2 its top was over 0.1 eV lower (about 14% of a typical barrier) in 24, and that much higher in 11. Only 10 of the lower ones were converged saddles that lead to the products, and those were at most 0.5 eV lower.", "As a test of the program alone, VASP made r²SCAN+rVV10 single points on the same structures for 1099 steps of smaller fragments without spin. Its barriers differed from our DFT code's by a mean 0.004 eV (0.6% of their mean size), and by at most 0.03."], "outcome": "The top is a saddle that was converged on DFT's forces, with a negative curvature along its mode. DFT relaxations from its two sides gave the structures before and after it. Those could stop at 0.05 eV/Å, so either may be a shelf and no true minimum. It's the highest point of a path of several stages, not all of which DFT followed.", "top_above_the_reactants_eV": {"rev-vdW-DF2": 1.81, "r²SCAN+rVV10": 1.76, "optB88-vdW": 1.68, "RPBE": 1.96, "range": "0.28 eV, 16% of their mean size (0.13 eV without RPBE)"}, "reaction_energy_eV": {"rev-vdW-DF2": 1.31, "r²SCAN+rVV10": 1.24, "optB88-vdW": 1.21, "RPBE": 1.51, "range": "0.30 eV, 23% of their mean size (0.10 eV without RPBE)", "signs": "agree"}, "rates": {"about": "By transition-state theory, at kT/h over the highest in free energy of the top and the two sides, with no tunnelling, diffusion or count of equivalent paths. Where two fragments meet, a constant is per site, and is to be multiplied by both coverages. The adsorbate's atoms vibrate harmonically on a rigid slab, with imaginary modes and those under 50 cm⁻¹ raised to that, which understates the entropy of what is loosely bound.", "°C": [200, 300, 400], "forward": {"rev-vdW-DF2_zero_point_change_to_the_top_eV": -0.05, "rev-vdW-DF2_prefactor_over_the_top_at_300_°C_per_s": "6.4e+12", "log10_rate_constant_per_s": {"rev-vdW-DF2": [-6.0, -2.7, -0.3], "r²SCAN+rVV10": [-5.5, -2.3, 0.0], "optB88-vdW": [-4.7, -1.6, 0.6], "RPBE": [-7.6, -4.0, -1.5], "range": [2.9, 2.4, 2.1], "range_without_RPBE": [1.3, 1.1, 0.9]}}, "backward": {"rev-vdW-DF2_zero_point_change_to_the_top_eV": 0.0, "rev-vdW-DF2_prefactor_over_the_top_at_300_°C_per_s": "1.2e+12", "log10_rate_constant_per_s": {"rev-vdW-DF2": [6.7, 7.6, 8.3], "r²SCAN+rVV10": [6.5, 7.5, 8.2], "optB88-vdW": [7.0, 7.9, 8.5], "RPBE": [7.2, 8.1, 8.7], "range": [0.7, 0.6, 0.5], "range_without_RPBE": [0.5, 0.4, 0.3]}}}, "in_rev-vdW-DF2": {"apart": {"Hf(NH2)(Cp)*": "Hf to 4 Hf and 1 N; C to 1 Hf; N to 1 Hf", "Hf(NH2)*": "Hf to 4 Hf and 1 N; N to 1 Hf", "(Cp)*": "C to 1 Hf (×2)"}, "along_the_path": {"before": {"eV_against_the_top_on_the_structures_mesh": -0.88, "parting_Hf1–C4_Å": 2.57, "bonded": "Hf to 4 Hf and 1 N; C to 1 Hf (×3); N to 1 Hf"}, "top": {"eV_against_the_top_on_the_structures_mesh": 0.0, "parting_Hf1–C4_Å": 5.09, "bonded": "Hf to 4 Hf and 1 N; C to 1 Hf (×2); N to 1 Hf"}, "after": {"eV_against_the_top_on_the_structures_mesh": -0.18, "parting_Hf1–C4_Å": 5.56, "bonded": "Hf to 4 Hf and 1 N; C to 1 Hf (×5); N to 1 Hf"}}, "at_the_top": {"bonds_to_the_slab_Å": {"Hf1–N(s)": [2.08], "Hf1–Hf(s)": [3.08, 3.08, 3.11, 3.12], "C8–Hf(s)": [2.54], "C10–Hf(s)": [2.59], "N12–Hf(s)": [2.31]}, "own_bonds_Å": {"C2–C4": 1.41, "C4–C6": 1.41, "C6–C8": 1.43, "C2–C10": 1.43, "C8–C10": 1.42, "Hf1–N12": 2.15}, "bader_charge_e": -0.68, "bader_charges_e": {"Hf1": 0.71, "C2": -0.13, "C4": -0.06, "C6": -0.14, "C8": -0.2, "C10": -0.18, "N12": -1.34}, "work_function_eV": {"clean": 2.87, "with_it": 3.12}, "d_band_centre_of_the_bonded_atoms_when_clean_eV": 1.44, "moment_of_the_cell_μB": 0.65, "largest_move_of_a_slab_atom_Å": 0.3, "wavenumbers_cm-1": "9 64 74 82 87 134 138 142 150 254 307 437 458 575 585 590 595 697 722 745 804 817 830 853 981 998 1035 1048 1113 1232 1335 1345 1411 1418 1450 3036 3056 3067 3080 3093 3296 3384", "structure_Å": "Hf1 0.00 0.00 2.03; C2 4.68 -3.85 2.75; H3 3.98 -4.69 2.84; C4 4.36 -2.48 2.88; H5 3.35 -2.07 2.98; C6 5.54 -1.74 2.73; H7 5.62 -0.65 2.80; C8 6.63 -2.65 2.58; H9 7.69 -2.39 2.61; C10 6.09 -3.96 2.58; H11 6.67 -4.88 2.64; N12 -1.90 0.96 2.29; H13 -2.65 0.44 2.77; H14 -1.88 1.91 2.69; Hf(s) 1.02 2.03 -0.05; Hf(s) 2.03 -1.06 -0.08; Hf(s) -2.08 1.01 -0.01; Hf(s) -1.06 -2.09 -0.04; N(s) -0.02 -0.03 -0.05; Hf(s) 6.02 -3.07 0.15"}}, "doubts": ["Some of these results are doubtful; see the notes after them."], "notes_on_the_results": {"doubts": ["On a rigid slab the saddle has no imaginary mode, so its lowest one is left out of the rates."]}, "run_times": ["a search for a fragment's poses with the learned potential PET-MAD (94 atoms): 791 s on 16 vCPUs (Intel Xeon).", "a search for a step's saddles with the learned potential PET-MAD (94 atoms): 5,151 s on 16 vCPUs (AMD EPYC).", "rev-vdW-DF2 search for a saddle and its ends in our DFT code, with the learned potential PET-MAD choosing the steps, 2 runs (94 atoms): 2,511 to 6,583 s each on 16 vCPUs (Intel Xeon).", "rev-vdW-DF2 relaxation of a slab in our DFT code (80 atoms): 41 s on 16 vCPUs (AMD EPYC).", "rev-vdW-DF2 single point on a slab in our DFT code, with a search for lower electronic states, 3 runs (80 to 94 atoms): 50 to 915 s each on 16 vCPUs (AMD EPYC, Intel Xeon).", "r²SCAN+rVV10 single point on a slab in our DFT code, with a search for lower electronic states, 2 runs (80 to 94 atoms): 185 to 1,570 s each on 16 vCPUs (AMD EPYC, Intel Xeon).", "optB88-vdW single point on a slab in our DFT code, with a search for lower electronic states, 2 runs (80 to 94 atoms): 68 to 583 s each on 16 vCPUs (AMD EPYC, Intel Xeon).", "RPBE single point on a slab in our DFT code, with a search for lower electronic states, 2 runs (80 to 94 atoms): 60 to 570 s each on 16 vCPUs (AMD EPYC).", "searches for saddles and their ends with a learned potential, and not DFT (94 atoms): 43 s on one shared H100.", "rev-vdW-DF2 force constants of an adsorbate by finite differences in our DFT code, 3 runs (94 atoms): 1,176 to 1,548 s each on 16 vCPUs (AMD EPYC, Intel Xeon)."]}